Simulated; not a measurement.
{"formula": "RbCrTe2", "space_group": "R3m", "property": "band gap", "method": {"name": "HSE06, without phonons or spin–orbit coupling, but for the values that name the coupling", "program": "dft", "known_error": "In our tests on 44 magnetic insulators of 3d metals, HSE06 missed the measured gap, mostly an edge of absorption, by 0.7 eV on average, and was usually too wide."}, "notes": ["The least direct gap is taken within one spin.", "HSE06's band edges were sought on its k-mesh, at points where the ground state's bands lie at or near their edges, and where its own levels pointed to a narrower gap. So a place that symmetry doesn't fix is usually taken from those bands, and is only rough.", "HSE06 can open a false gap in a magnetic chalcogenide, pnictide or intermetallic compound of V, Cr, Fe, Co or Ni that is really a metal, or make a real gap far too wide: in one of our tests three times the measured one.", "That is with the moments along c, and is only an estimate, since a magnet's band edges may be other states in the two methods.", "Coordinates of k are in the reciprocal axes of the conventional cell.", "The remaining notes are on the crystal's structure and ground state.", "r²SCAN+rVV10 can choose the wrong magnetic order, or give one to a crystal that really has none."], "caution": "The crystal's structure or ground state is in some doubt; see the notes after the results.", "structure": {"cell": {"a": 4.138, "c": 24.71}, "sites": [["Rb", "3a", 0, 0, 0], ["Cr", "3a", 0, 0, 0.1677], ["Te", "3a", 0, 0, 0.559], ["Te", "3a", 0, 0, 0.776]], "relaxed_in": "r²SCAN+rVV10", "starting_structure": "a calculated one from the Alexandria database"}, "values": {"band_gap_eV": 0.79, "gap_type": "indirect", "valence_top_at": "zone-boundary point k = (0, 0, 1.5)", "conduction_bottom_at": "near k = (0, 0.24, 1.03)", "least_direct_gap_eV": 1.5, "least_direct_gap_at": "near k = (0, 0.2, 0.8)", "band_gap_with_spin_orbit_eV": 0.5}, "ground_state": {"method": "r²SCAN+rVV10", "program": "dft", "energy_above_hull_meV_per_atom": 0, "band_gap_eV": 0.56, "band_gap_with_spin_orbit_eV": 0.28, "magnetic_order": "ferromagnetic", "kind_of_order_is_decided_in_this_method": false}, "notes_on_the_results": {"notes": ["Both edges belong to the majority spin.", "The gap with spin–orbit coupling is HSE06's, less the 0.29 eV that the coupling takes from the gap in r²SCAN+rVV10 on this structure.", "The remaining notes are on the crystal's structure and ground state.", "The magnetic order is undecided, since the lowest states are too close to rank with confidence.", "The gap depends on the order: in r²SCAN+rVV10 and on the same k-points, another state, with opposed spins and no net moment, has a gap that is 0.15 eV wider."]}, "run_times": {"this_property": ["HSE06 single point with band energies, 2 runs (4 atoms, 50 k-points, bands at 3 k-points, spin-polarised): 25 to 34 s each on 16 vCPUs.", "PBEsol+U single point, 6 runs (4 atoms, 25 k-points, spin-polarised): 4 to 9 s each on 4 vCPUs (Intel Xeon), summing to 36 s.", "PBEsol+U search for the lowest filling of the orbitals (4 atoms, 25 k-points, spin-polarised, light settings): 39 s on 4 vCPUs (Intel Xeon).", "Together these used 21 vCPU-minutes."]}}